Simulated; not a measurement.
{"formula": "RbAgBr6", "space_group": "P-1", "property": "band gap", "method": {"name": "HSE06, without phonons or spin–orbit coupling, but for the values that name the coupling", "program": "dft", "known_error": "In our tests on 80 compounds of Cu or Ag, HSE06 missed the measured gap by 0.35 eV on average, and was usually too narrow."}, "notes": ["Coordinates of k are in the reciprocal axes of the conventional cell."], "caution": "The crystal's structure or ground state is in some doubt; see the notes after the results.", "values": {"band_gap_eV": 2.08, "gap_type": "direct", "valence_top_at": "zone-boundary point k = (0.5, −0.5, 0.5)", "conduction_bottom_at": "zone-boundary point k = (0.5, −0.5, 0.5)", "least_direct_gap_eV": 2.08, "band_gap_with_spin_orbit_eV": 2.05}, "structure": {"cell": {"a": 5.268, "b": 8.022, "c": 8.339, "alpha": 116.91, "beta": 97.62, "gamma": 109.56}, "sites": [["Rb", "1a", 0, 0, 0], ["Ag", "1h", 0.5, 0.5, 0.5], ["Br", "2i", 0.0993, 0.5635, 0.9057], ["Br", "2i", 0.201, 0.0769, 0.4625], ["Br", "2i", 0.3287, 0.759, 0.6905]], "relaxed_in": "r²SCAN+rVV10", "starting_structure": "a calculated one from the Alexandria database"}, "ground_state": {"method": "r²SCAN+rVV10", "program": "dft", "energy_above_hull_meV_per_atom": 91, "band_gap_eV": 1.22, "magnetic_order": "none"}, "notes_on_the_results": {"notes": ["The gap with spin–orbit coupling is HSE06's, less the 0.03 eV that the coupling takes from the gap in r²SCAN on this structure.", "The remaining notes are on the crystal's structure and ground state.", "The crystal's relaxation moved far from the starting structure."]}, "run_times": {"this_property": ["HSE06 single point with band energies (8 atoms, 72 k-points, bands at 6 k-points): 22 s on 32 vCPUs (Intel Xeon).", "r²SCAN single point (8 atoms, 45 k-points): 10 s on 4 vCPUs (Intel Xeon).", "r²SCAN single point (8 atoms, 160 k-points): 5 s on 16 vCPUs (AMD EPYC).", "r²SCAN single point with band energies (8 atoms, 45 k-points, bands at 150 k-points): 6 s on 16 vCPUs (AMD EPYC).", "r²SCAN single point with band energies, 2 runs (8 atoms, 45 k-points): 16 s (bands at 15 k-points) and 26 s (bands at 60 k-points) on 4 vCPUs (Intel Xeon).", "r²SCAN+SOC single point with band energies (8 atoms, 45 k-points, with a search for the band edges over many further k-points): 12 s on 16 vCPUs (AMD EPYC).", "Together these used 21 vCPU-minutes.", "Of these, the runs added for a study of the band edges with spin–orbit coupling (methods run: r²SCAN, r²SCAN+SOC) used 9.6 vCPU-minutes.", "A calculation may also rest on runs that weren't added for it."]}}